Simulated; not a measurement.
{"formula": "FeNbF6", "space_group": "P-1", "property": "phonon spectrum", "method": {"name": "harmonic phonons by finite displacements in r²SCAN+U", "program": "The DFT code for the forces and phonopy 4.13 for the dynamical matrices, with our own scripts for the force constants, their interpolation and the sums", "known_error": "In our tests of r²SCAN on magnetic insulators, mostly with a U, the highest optical frequency at Γ, without any longitudinal shift, was typically 1% from the measured one and at worst 35% (17 crystals), and the entropy, which lacks the spins' part, up to 22% too low (4). Those tests had phonopy's usual interpolation, and not this one, which hasn't been tested against measurement. It's least sure for the softest sound waves, which it can make too stiff or too soft, and so for the displacements, above all in layers, chains or molecules."}, "notes": ["The force constants are from frozen waves at 12 distinct wavevectors, on a superlattice that is at least 10 Å across. One further wave was calculated apart, and the interpolation doesn't use it.", "The LO–TO splitting is from Born charges and ε∞ found by perturbation theory with PBEsol+U, on the crystal as relaxed in PBEsol+U, with a U of 3.5 eV on Fe and 3.5 eV on Nb, so the longitudinal modes and the highest frequency are less sure than the rest.", "The optical frequencies at Γ are without the shift of the longitudinal modes.", "The sums over the modes are given whether or not the crystal survives to each temperature, and leave out anharmonicity, thermal expansion and the spins' part.", "The forces are those of its calculated ferrimagnetic order at 0 K.", "An instability between the calculated wavevectors could be missed, as could a weak one to a uniform strain.", "The Debye temperature is that of a Debye spectrum with the same mean frequency, and can lie far from the usual one, which rests on the sound waves.", "Wavevectors q are in the reciprocal axes of the conventional cell.", "The remaining notes are on the crystal's structure and ground state.", "r²SCAN+U can choose the wrong magnetic order, or give one to a crystal that really has none."], "caution": "The crystal's structure or ground state is in some doubt; see the notes after the results.", "values": {"has_imaginary_modes": false, "highest_frequency_cm-1": 668, "optical_frequencies_at_gamma_cm-1": [93, 101, 123, 139, 165, 175, 187, 193, 211, 212, 228, 252, 277, 277, 291, 346, 472, 491, 504, 534, 627], "highest_longitudinal_frequency_at_gamma_cm-1": 668, "frequencies_at_zone_boundary_cm-1": {"q = (1/2, 0, 0)": [49, 65, 81, 85, 123, 125, 144, 153, 160, 176, 191, 202, 213, 223, 228, 275, 293, 303, 375, 504, 520, 541, 558, 611], "q = (0, 1/2, 1/2)": [52, 54, 88, 106, 122, 126, 139, 144, 145, 177, 200, 208, 221, 223, 240, 301, 310, 362, 390, 495, 514, 538, 556, 609], "q = (1/2, 1/2, 1/2)": [52, 54, 88, 98, 110, 126, 142, 156, 157, 174, 185, 198, 218, 226, 253, 288, 320, 359, 400, 496, 527, 540, 545, 610], "q = (1/2, 0, 1/2)": [68, 78, 82, 99, 108, 119, 128, 155, 165, 183, 208, 216, 233, 251, 260, 263, 301, 306, 338, 473, 495, 505, 622, 635], "q = (0, 1/2, 0)": [68, 82, 89, 91, 102, 121, 138, 142, 176, 182, 204, 217, 220, 257, 266, 279, 285, 308, 329, 461, 510, 517, 620, 621], "q = (1/2, 1/2, 0)": [71, 88, 93, 93, 108, 119, 125, 136, 173, 185, 206, 210, 229, 243, 268, 281, 288, 294, 331, 467, 504, 521, 620, 623], "q = (0, 0, 1/2)": [79, 81, 88, 89, 113, 122, 140, 148, 157, 185, 202, 210, 237, 246, 255, 277, 290, 300, 313, 467, 493, 505, 623, 652]}, "dispersion_cm-1": {"(ζ, 0, 0)": {"ζ = 0": [0, 0, 0, 93, 101, 126, 141, 166, 175, 193, 203, 211, 220, 228, 252, 277, 283, 296, 349, 472, 504, 534, 627, 636], "ζ = 1/8*": [14, 20, 47, 93, 102, 129, 140, 167, 170, 176, 191, 216, 226, 249, 253, 274, 284, 297, 332, 476, 505, 535, 627, 628], "ζ = 1/4*": [34, 35, 85, 94, 109, 133, 138, 141, 171, 171, 184, 219, 221, 240, 271, 281, 287, 294, 318, 485, 509, 538, 607, 623], "ζ = 3/8*": [45, 55, 86, 102, 118, 123, 130, 150, 167, 174, 185, 208, 221, 229, 240, 274, 291, 301, 356, 498, 515, 540, 577, 616], "ζ = 1/2": [49, 65, 81, 85, 123, 125, 144, 153, 160, 176, 191, 202, 213, 223, 228, 275, 293, 303, 375, 504, 520, 541, 558, 611]}, "(0, ζ, 0)": {"ζ = 0": [0, 0, 0, 93, 101, 126, 149, 165, 175, 188, 203, 211, 216, 228, 252, 277, 279, 309, 347, 472, 494, 534, 627, 636], "ζ = 1/8*": [22, 26, 29, 93, 102, 127, 151, 161, 168, 182, 203, 214, 227, 229, 255, 275, 284, 307, 344, 471, 496, 531, 627, 633], "ζ = 1/4*": [44, 53, 55, 96, 101, 129, 150, 158, 162, 171, 206, 221, 225, 243, 257, 272, 297, 303, 334, 468, 500, 526, 625, 627], "ζ = 3/8*": [62, 75, 78, 92, 102, 131, 136, 149, 173, 174, 209, 212, 229, 247, 269, 273, 287, 319, 322, 463, 506, 520, 622, 623], "ζ = 1/2": [68, 82, 89, 91, 102, 121, 138, 142, 176, 182, 204, 217, 220, 257, 266, 279, 285, 308, 329, 461, 510, 517, 620, 621]}, "(0, 0, ζ)": {"ζ = 0": [0, 0, 0, 93, 101, 124, 140, 168, 175, 190, 194, 211, 228, 239, 252, 277, 280, 295, 348, 472, 499, 507, 627, 663], "ζ = 1/8*": [22, 27, 36, 94, 101, 124, 141, 162, 180, 183, 191, 220, 227, 245, 251, 277, 280, 292, 345, 472, 498, 506, 627, 662], "ζ = 1/4*": [46, 52, 68, 94, 101, 126, 144, 152, 170, 187, 190, 223, 231, 246, 262, 277, 280, 287, 336, 471, 495, 504, 625, 659], "ζ = 3/8*": [68, 70, 89, 96, 98, 129, 139, 152, 157, 187, 196, 217, 238, 240, 264, 277, 287, 289, 323, 468, 493, 504, 624, 654], "ζ = 1/2": [79, 81, 88, 89, 113, 122, 140, 148, 157, 185, 202, 210, 237, 246, 255, 277, 290, 300, 313, 467, 493, 505, 623, 652]}}, "density_of_states": {"bin_width_cm-1": 40, "percent_of_modes": [1, 8, 13, 12, 10, 12, 9, 8, 4, 2, 0, 2, 8, 3, 1, 7, 0]}, "mean_frequency_cm-1": 261, "mean_frequency_by_element_cm-1": {"Fe": 211, "Nb": 250, "F": 272}, "debye_temperature_of_the_mean_frequency_K": 501, "widest_gap_cm-1": 61, "branch_groups": [{"branches": 19, "range_cm-1": [0, 400], "kinetic_energy_percent": {"F": 72, "Fe": 16, "Nb": 12}}, {"branches": 5, "range_cm-1": [461, 668], "kinetic_energy_percent": {"F": 85, "Nb": 14}}], "zero_point_energy_meV_per_atom": 48.6, "vibrational_free_energy_meV_per_atom": {"50 K": 48, "100 K": 45, "200 K": 31, "298 K": 8, "600 K": -103, "1000 K": -307}, "vibrational_entropy_J_per_K_mol_atoms": {"50 K": 2.6, "100 K": 8.3, "200 K": 18.7, "298 K": 26.7, "600 K": 42.6, "1000 K": 55.0}, "isochoric_heat_capacity_J_per_K_mol_atoms": {"50 K": 5.1, "100 K": 11.6, "200 K": 18.4, "298 K": 21.3, "600 K": 23.9, "1000 K": 24.5}, "isochoric_specific_heat_at_298_K_J_per_g_K": 0.647, "mean_on_site_force_constant_N_per_m": {"Fe": 181, "Nb": 526, "F": 116}, "rms_displacement_along_one_axis_at_298_K_Å": {"Fe": 0.108, "Nb": 0.099, "F": 0.145}, "rms_displacement_along_one_axis_at_0_K_Å": {"Fe": 0.046, "Nb": 0.038, "F": 0.071}, "rms_displacement_by_axis_at_298_K_Å": {"Fe": {"a": 0.114, "b": 0.112, "c": 0.105}, "Nb": {"a": 0.106, "b": 0.104, "c": 0.094}, "F": {"a": 0.146, "b": 0.145, "c": 0.144}}}, "structure": {"cell": {"a": 5.175, "b": 5.207, "c": 5.78, "alpha": 90.36, "beta": 119.16, "gamma": 118.04}, "sites": [["Fe", "1a", 0, 0, 0], ["Nb", "1g", 0, 0.5, 0.5], ["F", "2i", 0.1159, 0.2617, 0.7498], ["F", "2i", 0.1182, 0.3742, 0.2622], ["F", "2i", 0.5044, 0.1304, 0.2514]], "relaxed_in": "r²SCAN+U (U = 2.5 eV on Fe)", "starting_structure": "a measured one from the Crystallography Open Database"}, "ground_state": {"method": "r²SCAN+U", "program": "dft", "energy_above_hull_meV_per_atom": 2, "magnetic_order": "ferrimagnetic"}, "notes_on_the_results": {"notes": ["For the interpolation, each force constant, apart from the dipoles' part, which is summed by Ewald's method, is shared among its pair's periodic images, with weights that fall as the seventh power of their distance, and the shares are then adjusted to meet Born and Huang's conditions of rotational invariance and zero stress. That leaves the modes at the superlattice's own wavevectors as they were calculated.", "Calculated apart, the lowest mode is 22 cm⁻¹ at q = (1/8, −1/4, 0), where the interpolation gives 19.", "The zone's boundary is listed only where a wave doubles the cell. The softest mode there has 39% of its kinetic energy on Nb, 34% on F and 27% on Fe, and moves the atoms mostly along c.", "The dispersion's lines are in the reciprocal axes of the conventional cell, and run from Γ up to the wave that doubles the primitive cell. A point with * is interpolated, which is least sure for the lowest branches, and can make a real mode imaginary, or an imaginary one real. At ζ = 0 the longitudinal modes have their shift for that direction.", "The remaining notes are on the crystal's structure and ground state.", "The crystal has moments on Nb, which has no U, and in our tests on such compounds the gap in r²SCAN+U was typically a third of HSE06's."]}, "run_times": {"this_property": ["r²SCAN+U single point, 124 runs (spin-polarised): from 31 s (8 atoms, 8×8×8 k-mesh) to 2.5 min (16 atoms, 256 k-points) on 16 vCPUs, summing to 2.4 h.", "r²SCAN+U single point, 61 runs (spin-polarised): from 38 s (8 atoms, 480 k-points) to 13 min (64 atoms, 60 k-points) on 16 vCPUs, summing to 5.7 h.", "PBEsol+U single point, 4 runs (8 atoms, spin-polarised): from 5 s (48 k-points, light settings) to 18 s (100 k-points) on 4 vCPUs, summing to 46 s.", "PBEsol+U single point (8 atoms, 7×7×7 k-mesh, spin-polarised): 12 s on 16 vCPUs (AMD EPYC).", "PBEsol+U search for the lowest filling of the orbitals, 2 runs (8 atoms, 3×3×3 k-mesh, spin-polarised, light settings): 8 to 30 s each on 4 vCPUs.", "PBEsol+U relaxation (8 atoms, 100 k-points, spin-polarised, 11 steps): 15 s on 16 vCPUs (AMD EPYC).", "PBEsol+U single point with band energies, 2 runs (8 atoms, 7×7×7 k-mesh, spin-polarised): 13 s (bands at 51 k-points) and 20 s (bands at 261 k-points) on 16 vCPUs (AMD EPYC).", "PBEsol+U DFPT permittivity and Born charges with their ground state (8 atoms, 5×5×5 k-mesh, 6×6×6 k-mesh for the field's response in a reduced basis, 640-point k-mesh for the sum of the electric susceptibility, spin-polarised): 1.9 min on 16 vCPUs (AMD EPYC).", "phonopy, phonon spectrum and thermal properties from given force constants (8 atoms): 3 s on 4 vCPUs (AMD EPYC).", "phonopy, phonon spectrum and thermal properties from given force constants (8 atoms): 28 s on 1 vCPU (Intel Xeon).", "phonopy, phonon density of states from given force constants (8 atoms): 12 s on 1 vCPU (Intel Xeon).", "phonopy, phonon dispersion from given force constants (8 atoms): 1 s on 1 vCPU (Intel Xeon).", "Together these used 130 vCPU-hours."]}}